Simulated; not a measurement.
{"formula": "FeCo3", "space_group": "Fm-3m", "property": "shifts of the vibrations at Γ with pressure", "method": {"name": "harmonic modes at Γ, from force constants by displacements in r²SCAN, in cells with 2% less and more volume, with the shape and atoms relaxed, in the same magnetic order", "program": "The DFT code, with our own scripts for the modes and their slopes", "known_error": "In our only test on a metal, Sb, the slope was nearly twice the measured one, while in 14 insulators without moments, half of 62 measured slopes, all under 10 cm⁻¹ per GPa, were met within 0.4."}, "notes": ["A Grüneisen parameter is −d ln ν/d ln V, and a slope is that times the frequency over the bulk modulus, both at zero pressure and 0 K.", "In our tests, two codes' Grüneisen parameters differed by up to 0.15 for lines above 170 cm⁻¹, and mostly by up to 0.4 for those from 90 to 150, and none under 90 was compared.", "The k-points can move a metal's low modes far: in our tests a denser mesh raised one by half in one metal, and made a large imaginary one real in another.", "The remaining notes are on the crystal's structure and ground state.", "r²SCAN puts the magnetic metals Cr, Fe and Co too low in energy beside many of their compounds, so one that has been made can seem unstable, most of all where that element is among its competing phases.", "r²SCAN can give a metal moments that are too large, or that the real one lacks, and can choose the wrong order."], "caution": "Some of these results are doubtful; see the notes after them.", "values": {"highest_mode_slope_cm-1_per_GPa": 2.2, "highest_mode_gruneisen_parameter": 1.71, "least_gruneisen_parameter_of_modes_from_50_cm-1": 1.69, "modes": [{"frequency_cm-1": 221, "symmetry": "T1u", "allowed_in": "infrared", "gruneisen_parameter": 1.9, "slope_cm-1_per_GPa": 2.1, "kinetic_energy_and_motion": "Co 98%"}, {"frequency_cm-1": 241, "symmetry": "T2g", "allowed_in": "Raman", "gruneisen_parameter": 1.69, "slope_cm-1_per_GPa": 2.0, "kinetic_energy_and_motion": "Co 100%"}, {"frequency_cm-1": 259, "symmetry": "T1u", "allowed_in": "infrared", "gruneisen_parameter": 1.71, "slope_cm-1_per_GPa": 2.2, "kinetic_energy_and_motion": "Fe 74%, Co 26%"}], "bulk_modulus_GPa": 201}, "structure": {"cell": {"a": 5.634}, "sites": [["Fe", "4a", 0, 0, 0], ["Co", "4b", 0.5, 0.5, 0.5], ["Co", "8c", 0.25, 0.25, 0.25]], "relaxed_in": "r²SCAN", "starting_structure": "an ordered model of a disordered alloy, made by putting other elements into a structure from the Materials Project or the Crystallography Open Database and relaxing it with the learned potential PET-OMat"}, "ground_state": {"method": "r²SCAN", "program": "dft", "energy_above_hull_meV_per_atom": 29, "magnetic_order": "ferromagnetic"}, "notes_on_the_results": {"notes": ["If it's really a metal, free electrons largely hide the infrared lines.", "A separate calculation of its harmonic spectrum, by frozen waves, found no imaginary mode at its own wavevectors."]}, "run_times": {"this_property": ["r²SCAN relaxation in a fixed cell, 3 runs (4 atoms, 17×17×17 k-mesh, spin-polarised, 1 step): 6 to 8 s each on 16 vCPUs (AMD EPYC), summing to 22 s.", "r²SCAN finite-difference Γ-point phonons with their ground state, 3 runs (4 atoms, 17×17×17 k-mesh, spin-polarised): 70 to 86 s each on 16 vCPUs (AMD EPYC), summing to 3.9 min.", "Together these used 69 vCPU-minutes."]}}